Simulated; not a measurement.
{"material": "amorphous Hf₇₀Sr₁₉Zr₁₁ oxide", "nominal_atomic_percent": {"Hf": 24.91, "O": 64.41, "Sr": 6.76, "Zr": 3.91}, "how_its_cells_were_made": "The learned potential PET-MAD-S 1.6 cooled 6 melts of about 101 atoms (starting temperature 4000 to 4500 K) at 88 to 99 K/ps, with its pressure corrected to DFT's, to 45% of their starting temperature, and then to 300 K in a few ps. VASP, in r²SCAN+rVV10 without spin, then relaxed each glass's atoms and volume at 0 K. Springs kept the hot anions from pairing. So fast a quench leaves more disorder than a real glass has, and the composition may really crystallise or unmix.", "cell": "Number 1 of 6. One cell's values scatter about the glass's.", "atoms_in_the_cell": {"Hf": 25, "O": 65, "Sr": 7, "Zr": 4}, "structure": {"method": "A learned potential's quench, last relaxed in r²SCAN+rVV10 by our DFT code.", "cubic_cell_side_angstrom": 11.108, "positions_angstrom": {"Hf": [[3.88, 10.76, 10.73], [4.02, 7.2, 9.64], [7.23, 0.81, 8.85], [5.67, 6.25, 7.22], [6.12, 9.42, 7.0], [7.26, 8.94, 10.4], [1.61, 9.78, 1.62], [4.28, 1.11, 7.32], [5.75, 3.72, 9.75], [0.23, 10.86, 7.29], [1.5, 6.3, 0.28], [6.65, 0.97, 0.87], [3.47, 3.41, 5.3], [3.54, 6.65, 5.08], [0.12, 8.57, 5.02], [9.07, 2.1, 2.64], [9.43, 8.5, 7.91], [8.94, 5.95, 5.96], [5.5, 4.05, 2.0], [4.8, 7.61, 1.73], [7.16, 8.09, 4.44], [0.78, 0.82, 4.18], [9.38, 9.8, 2.31], [8.67, 0.39, 5.44], [1.9, 2.23, 8.8]], "O": [[5.91, 2.43, 8.09], [10.75, 10.33, 0.94], [6.99, 2.73, 2.0], [3.61, 6.88, 7.3], [0.27, 9.39, 3.19], [10.62, 1.27, 6.07], [4.13, 3.52, 3.29], [7.1, 10.16, 5.3], [11.08, 1.32, 8.72], [7.45, 5.24, 7.5], [8.3, 8.7, 0.97], [5.61, 10.99, 8.23], [4.63, 3.66, 0.29], [2.31, 5.09, 5.22], [4.83, 1.84, 5.5], [9.49, 4.09, 2.13], [8.51, 7.59, 9.55], [3.5, 6.55, 0.43], [10.3, 5.65, 10.83], [9.88, 6.41, 7.77], [2.01, 6.6, 9.5], [4.94, 5.0, 5.76], [5.75, 7.97, 8.37], [1.17, 2.84, 10.59], [1.16, 10.39, 5.53], [7.23, 4.88, 10.45], [1.02, 7.92, 1.1], [1.86, 2.38, 4.76], [3.54, 9.17, 9.56], [9.5, 3.61, 9.23], [7.67, 6.13, 4.4], [7.95, 7.82, 6.49], [10.42, 10.0, 8.99], [1.11, 4.66, 1.43], [0.02, 2.2, 2.84], [6.04, 5.92, 2.0], [4.43, 10.36, 6.23], [9.69, 1.92, 0.56], [5.45, 7.76, 5.66], [8.12, 2.02, 4.43], [10.61, 6.59, 5.08], [2.18, 0.44, 7.7], [2.23, 0.17, 2.96], [4.95, 5.4, 8.94], [5.99, 10.56, 10.71], [3.61, 9.35, 1.34], [0.8, 3.62, 7.74], [0.33, 8.53, 7.22], [8.4, 11.1, 10.41], [3.25, 2.92, 7.35], [3.69, 6.89, 3.18], [1.94, 0.04, 0.13], [9.84, 0.23, 3.77], [3.71, 1.39, 9.57], [5.99, 8.74, 2.98], [1.99, 7.87, 5.19], [5.71, 7.8, 10.96], [9.73, 9.87, 6.22], [9.5, 4.04, 5.94], [8.33, 1.41, 7.26], [4.74, 0.85, 1.36], [8.01, 0.23, 2.12], [7.74, 9.83, 8.31], [6.9, 2.12, 10.38], [9.01, 8.46, 3.75]], "Sr": [[1.19, 6.0, 7.34], [4.62, 10.89, 3.76], [0.39, 4.45, 3.84], [6.83, 3.29, 5.94], [2.58, 2.31, 1.48], [8.42, 6.26, 1.75], [2.71, 9.1, 7.23]], "Zr": [[8.77, 5.52, 9.35], [10.13, 2.86, 7.46], [10.65, 3.74, 0.38], [10.36, 0.35, 10.48]]}}, "density": {"method": "The volume that VASP's r²SCAN+rVV10 gave after the learned potential's quench.", "known_error": "It was 4% from the measured density (root mean square) in 45 oxide glasses and dense films.", "g_per_cm3": 7.85}, "thermal_conductivity": {"method": "Calculated by the harmonic theory of Allen and Feldman, in r²SCAN+rVV10 without spin, by our plane-wave PAW DFT code. That relaxed the cell's atoms again at its volume, to 0.003 eV/Å, and found its force constants by perturbation theory, at 500 eV and Γ. They were interpolated to 4×4×4 wavevectors, with the long-ranged forces of the Born charges. A mode's diffusivity sums its couplings to the others by the heat flux, and we gave that sum's delta function a Gaussian's standard deviation of 1 meV, which is four spacings of the lower half of the modes. The modes have Bose–Einstein statistics, and the structure is frozen at every temperature. Anharmonicity, the long free paths of sound waves, any electrons' heat and a film's interfaces are left out.", "known_error": "It usually reads low, and it failed its check on films. For about 55 bulk oxide glasses at room temperature, it gave a median 0.8 of the measured value, and 0.65 to 1.1 for eight in ten. About a quarter of those were measured as diffusivities, which we multiplied by our own heat capacities. For 19 oxide and nitride films the median was 0.8 too, but that range was 0.5 to 1.6, and it predicted the changes between one laboratory's films no better than assuming none. In–Zn and In–Ga–Zn oxides read 0.45 to 0.75, and no oxide of Hf or Zr could be checked. Other temperatures are nearly unchecked, and the cold values can be much lower still, as Si₃N₄'s was at 100 K.", "at_300_k_w_per_m_k": 0.73, "along_x_y_and_z_at_300_k_w_per_m_k": [0.722, 0.772, 0.695], "by_temperature_w_per_m_k": {"100 K": 0.386, "150 K": 0.516, "200 K": 0.612, "250 K": 0.681, "300 K": 0.73, "400 K": 0.791, "500 K": 0.824, "600 K": 0.844}}, "dielectric_response": {"method": "Perturbation theory in r²SCAN+rVV10 by our DFT code, on a shifted 2×2×2 mesh, with the ions' part from the harmonic modes at Γ. One soft mode can dominate that part in a cell.", "known_error": "These weren't themselves checked against measurements. In 356 oxide cells both constants were a median 2% above those of a method in VASP, whose static constant erred by about 25% against measured oxides. That one was 1.6 to 1.8 times too high for five of nine films with much La or Zr, and only 0.4 to 0.6 of the four highest measured constants, those of Nb₂O₅, SrTa₂O₆, LaLuO₃ and a bismuth borate.", "electronic_dielectric_constant": 4.04, "static_dielectric_constant": 19.3, "mean_born_charges_e": {"Hf": 4.85, "O": -2.45, "Sr": 2.61, "Zr": 5.0}}, "run_times": ["r²SCAN+rVV10 relaxation, perturbation theory with a field and Allen–Feldman sums in our DFT code (101 atoms): 977 s on 16 vCPUs (AMD EPYC)."]}